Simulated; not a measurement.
{"formula": "CsNbCl6", "space_group": "C2/c", "property": "band gap", "method": {"name": "HSE06, without phonons or spin–orbit coupling, but for the values that name the coupling", "program": "dft", "known_error": "We have no test on such crystals, and in our tests on other compounds of early transition metals HSE06 was usually wider than the measured gap, mostly an edge of absorption, by 0.4 to 1.0 eV."}, "notes": ["HSE06's band edges were sought on its k-mesh, at points where the ground state's bands lie at or near their edges, and where its own levels pointed to a narrower gap. So a place that symmetry doesn't fix is usually taken from those bands, and is only rough.", "Coordinates of k are in the reciprocal axes of the conventional cell."], "values": {"band_gap_eV": 3.4, "gap_type": "indirect, but nearly direct", "valence_top_at": "near k = (0.3, 0.1, −0.2)", "conduction_bottom_at": "zone-boundary point k = (0.5, 0.5, −0.5)", "least_direct_gap_eV": 3.41, "least_direct_gap_at": "zone-boundary point k = (0.5, 0.5, −0.5)", "band_gap_with_spin_orbit_eV": 3.38}, "structure": {"cell": {"a": 12.072, "b": 6.224, "c": 12.191, "beta": 101.36}, "sites": [["Cs", "4e", 0, 0.1054, 0.25], ["Nb", "4c", 0.25, 0.25, 0], ["Cl", "8f", 0.0794, 0.3947, 0.8971], ["Cl", "8f", 0.1508, 0.0597, 0.538], ["Cl", "8f", 0.2147, 0.4159, 0.1645]], "relaxed_in": "r²SCAN+rVV10", "starting_structure": "a calculated one from the Materials Project"}, "ground_state": {"method": "r²SCAN+rVV10", "program": "dft", "energy_above_hull_meV_per_atom": 0, "band_gap_eV": 2.57, "magnetic_order": "none"}, "notes_on_the_results": {"notes": ["The gap with spin–orbit coupling is HSE06's, less the 0.02 eV that the coupling takes from the gap in r²SCAN on this structure."]}, "run_times": {"this_property": ["HSE06 single point with band energies (16 atoms, 24 k-points, bands at 4 k-points): 35 s on 16 vCPUs (Intel Xeon).", "r²SCAN single point, 2 runs (16 atoms): 8 s (24 k-points) and 16 s (100 k-points) on 4 vCPUs (Intel Xeon 6975P-C).", "r²SCAN single point with band energies, 2 runs (16 atoms, 24 k-points): 11 s (bands at 23 k-points) and 30 s (bands at 65 k-points) on 4 vCPUs.", "r²SCAN+SOC single point with band energies (16 atoms, 24 k-points, with a search for the band edges over many further k-points): 10 s on 16 vCPUs (AMD EPYC).", "Together these used 16 vCPU-minutes.", "Of these, the runs added for a study of the band edges with spin–orbit coupling (methods run: r²SCAN, r²SCAN+SOC) used 7.0 vCPU-minutes.", "A calculation may also rest on runs that weren't added for it."]}}